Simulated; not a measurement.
{"material": "amorphous Sb₅₂Se₂₁Te₁₄S₁₃", "nominal_atomic_percent": {"S": 13.0, "Sb": 52.0, "Se": 21.0, "Te": 14.0}, "how_its_cells_were_made": "A learned potential (a NEP) cooled 6 melts of about 100 atoms (starting temperature 1200 K) at 0.7 K/ps, under 0.3 GPa, and another, PET-MAD, annealed them. VASP, in r²SCAN+rVV10 without spin, then relaxed each glass's atoms and volume at 0 K. The melts were cooled under a load, which was chosen to bring six trial glasses near their measured densities. So fast a quench leaves more disorder than a real glass has, and the composition may really crystallise or unmix.", "remarks": ["Some of these results are doubtful; see the notes after them."], "cells": 5, "density": {"method": "The volume that VASP's r²SCAN+rVV10 gave after the learned potential's quench.", "known_error": "It was about 4% under the measured density in 32 chalcogenide glasses and films.", "g_per_cm3": 5.39}, "thermal_conductivity": {"method": "Calculated by the harmonic theory of Allen and Feldman, in r²SCAN+rVV10 without spin, by our plane-wave PAW DFT code. That relaxed each cell's atoms again at its volume, to 0.003 eV/Å, and found its force constants by perturbation theory, at 300 eV and Γ. They were interpolated to 4×4×4 wavevectors, with the long-ranged forces of the Born charges. Those forces are left out in cells 1 and 2, and the levels there are smeared by 0.05 eV. A mode's diffusivity sums its couplings to the others by the heat flux, and we gave that sum's delta function a Gaussian's standard deviation of 0.33 to 0.34 meV, which is four spacings of the lower half of the modes. The modes have Bose–Einstein statistics, and the structure is frozen at every temperature. Anharmonicity, the long free paths of sound waves, any electrons' heat and a film's interfaces are left out.", "known_error": "It usually reads low, and it failed its check on changes. For about 35 chalcogenide glasses and films at room temperature, it gave a median of about 0.75 of the measured value, and 0.6 to 1.15 for eight in ten. Most bulk selenides read about 0.7, as did Ge₂Sb₂Te₅, the best-measured film, while one laboratory's films and two Te-rich glasses mostly read high. It followed the changes among bulk Ge–Ga–Se glasses, but among like tellurides it did worse than assuming none. Other temperatures are unchecked, and many such glasses soften or crystallise below 600 K.", "numerical_tests": "In tests on about ten chalcogenide cells, another k-point moved the value at 300 K by up to 4%, and the recommended 500 eV by about 1% at most. Leaving out the Born charges' forces lowered it by 2 to 6%. VASP's force constants, with our own sum, gave 7% more in one cell. Twice the atoms moved GeSe₂'s by −1 ± 3%.", "cautions": ["Some of these results are doubtful; see the notes after them."], "at_300_k_w_per_m_k": 0.16, "its_standard_error_over_the_cells": 0.007, "by_cell_at_300_k_w_per_m_k": {"1": 0.163, "2": 0.186, "3": 0.154, "4": 0.159, "5": 0.141}, "thermal_diffusivity_at_300_k_mm2_per_s": 0.126, "by_temperature_w_per_m_k": {"100 K": 0.148, "150 K": 0.155, "200 K": 0.158, "250 K": 0.16, "300 K": 0.16, "400 K": 0.161, "500 K": 0.162, "600 K": 0.162}, "notes_on_the_results": {"cautions": ["In cells 1 and 2, some interpolated modes away from Γ are imaginary, and are left out.", "Cell 1: Its response to a field was very uneven, or off by over 10% by the program's estimate, so it was run again without the field."]}}, "minimum_thermal_conductivity": {"method": "Cahill and Pohl's formula, for comparison, with the speeds of sound from Voigt's averages of VASP's r²SCAN+rVV10 elastic constants. For those a learned potential proposed how the ions follow a strain.", "known_error": "It reads high. For about 35 chalcogenides, the value at 300 K was a median 1.3 times the measured one, and 1.1 to 2.1 for eight in ten. Such cells' Young's moduli average about 14% under the measured ones, so the speeds are probably a little low.", "longitudinal_and_transverse_speeds_km_per_s": [2.31, 1.24], "at_300_k_w_per_m_k": 0.26, "at_high_temperature_w_per_m_k": 0.27}, "thermodynamics": {"method": "Our harmonic sums over the same r²SCAN+rVV10 modes of our DFT code, at constant volume.", "known_error": "They weren't checked against measurements. They leave out anharmonicity, expansion, the glass transition and the configurational entropy.", "heat_capacity_j_per_g_k": {"100 K": 0.189, "150 K": 0.215, "200 K": 0.227, "250 K": 0.233, "300 K": 0.236, "400 K": 0.24, "500 K": 0.241, "600 K": 0.242}, "vibrational_entropy_at_300_k_j_per_k_and_mole_of_atoms": 45.6, "zero_point_energy_mev_per_atom": 21.7}, "vibrations": {"method": "Our sums over the same harmonic r²SCAN+rVV10 modes and Allen–Feldman diffusivities of our DFT code, with the cells pooled. A participation ratio is 1 where all atoms share a mode's energy equally.", "known_error": "They weren't checked against measurements. In four cells of various glasses, VASP's wavenumbers agreed within about 5 cm⁻¹ (root mean square). So small a cell describes the lowest band poorly, and overstates a localised mode's participation ratio.", "columns": ["per cent of the modes", "their mean diffusivity in mm²/s", "per cent of the conductivity at 300 K", "their mean participation ratio at Γ", "per cent of the infrared intensity at Γ, by the Born charges of cells 3, 4 and 5"], "by_wavenumber_per_cm": {"0 to 20": [3.0, 0.509, 12.5, 0.41, 0.7], "20 to 40": [10.5, 0.29, 24.9, 0.47, 2.4], "40 to 60": [13.9, 0.204, 23.2, 0.48, 3.8], "60 to 80": [12.6, 0.152, 15.6, 0.44, 5.9], "80 to 100": [9.7, 0.103, 8.2, 0.35, 7.3], "100 to 120": [6.8, 0.071, 3.9, 0.24, 7.7], "120 to 140": [7.6, 0.057, 3.5, 0.21, 11.0], "140 to 160": [10.1, 0.045, 3.6, 0.21, 10.6], "160 to 180": [8.6, 0.036, 2.4, 0.17, 9.5], "180 to 200": [4.3, 0.025, 0.8, 0.09, 6.0], "200 to 220": [4.4, 0.019, 0.6, 0.08, 5.8], "220 to 240": [1.2, 0.012, 0.1, 0.03, 3.6], "240 to 260": [0.6, 0.006, 0.0, 0.02, 1.7], "260 to 280": [1.4, 0.009, 0.1, 0.03, 5.6], "280 to 300": [2.7, 0.021, 0.4, 0.04, 10.9], "300 to 320": [2.1, 0.012, 0.2, 0.04, 5.7], "320 to 340": [0.5, 0.004, 0.0, 0.02, 1.4], "340 to 360": [0.1, 0.0, 0.0, 0.02, 0.2]}}, "dielectric_response": {"method": "Perturbation theory in r²SCAN+rVV10 by our DFT code, on one shifted k-point, with the ions' part from the harmonic modes at Γ. One soft mode can dominate that part in a cell, so these are medians over cells 3, 4 and 5.", "known_error": "These weren't checked against measurements, and defect levels in a quenched cell's gap can inflate them. In 99 chalcogenide cells the electronic constant was a median 6% above that of a method in VASP, and the static one 9%. In cells 3, 4 and 5, the program warned that the k-points may be too few for this response.", "electronic_dielectric_constant": 15.0, "static_dielectric_constant": 32.4, "mean_born_charges_e": {"S": -2.43, "Sb": 2.15, "Se": -2.42, "Te": -2.1}}, "notes_on_the_results": {"remarks": ["1 of the 6 melts ended with crystallites or stacked layers, and is left out."]}, "run_times": ["r²SCAN+rVV10 relaxation, perturbation theory with a field and Allen–Feldman sums in our DFT code, 4 runs (100 atoms): 914 to 1,235 s each on 16 vCPUs (AMD EPYC).", "r²SCAN+rVV10 relaxation, perturbation theory and Allen–Feldman sums in our DFT code, 2 runs (100 atoms): 946 to 1,042 s each on 16 vCPUs (AMD EPYC, Intel Xeon)."]}